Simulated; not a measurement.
{"subject": "Diffusion of one Mn adatom on bare MgO(100)", "series": ["Adatoms on bare MgO(100), in which the adatom changes", "Mn adatoms on bare faces of compounds and semiconductors, in which the substrate changes"], "substrate": "The cell has Mg₄₈O₄₈ and one adatom, in 11.87 × 11.87 Å at 90°, and is 19.7 Å high. The slab was cut from the bulk crystal, with 3 planes, of which the lowest is held. Its back is bare. Its lattice constants are r²SCAN+rVV10's. The clean slab was relaxed in each semilocal method, also from one random shake, which found nothing lower by over 0.02 eV.", "method": {"r²SCAN+rVV10": "Plane-wave PAW in the DFT code, with a cutoff of 570 eV (the middle of a smooth one), 2 × 2 k-points shifted off Γ, Gaussian smearing of 0.01 eV extrapolated to zero, and a dipole correction. Spin is collinear, with a free moment. Each site and saddle is converged to 0.03 eV/Å on DFT's own forces, and each saddle's DFT curvature along its path is negative or nearly zero, unless a doubt says otherwise. Forces had an SCF tolerance of 1e-6 eV an atom, which is looser than the default. Each energy had the default, and the program's search for lower electronic states.", "rev-vdW-DF2": "Converged in the same way in the same cell, with a cutoff of 510 eV. Its points began at r²SCAN+rVV10's, and it had no search of its own for other sites or paths.", "PBEsol": "Converged in the same way in the same cell, with a cutoff of 510 eV. Its points began at r²SCAN+rVV10's, and it had no search of its own for other sites or paths.", "HSE06+D3(BJ)": "Single points on r²SCAN+rVV10's structures, at 510 eV, with the search for lower electronic states. D3 has its published weights, under which its coefficients can jump along a path, so the barriers are HSE06's without it. Only each route's highest saddle was repeated.", "search": "The learned potential PET-OMat-S v1.0.0, corrected to this case's 15 r²SCAN+rVV10 points, proposed the structures. From 6 unlike places it found 1 site and traced 1 path between sites. Exchange with the surface's atoms isn't covered. Every energy here is DFT's, but which sites a saddle joins, and the stability of each point in other directions, rest on that corrected potential. Routes that stop at a minimum beneath the surface weren't sought.", "left_out": "The energies have no zero-point or thermal part, and no spin–orbit coupling. The cell is neutral, and the surface has no defects but those named."}, "known_errors": ["Against 87 measured barriers on flat faces, mostly of metals, r²SCAN+rVV10's median error is 26% (0.08 eV), more often too high than too low, which misses our mark of 20%. Between cases that share an adatom or a substrate and differ by over 0.1 eV, it has the right order in 169 of 186 pairs, with a mean error of 47% of the mean difference. The measurements have errors too, and those of different laboratories sometimes differ severalfold. Only 9 of them aren't on metals (Ge(001), Si(001), TiO2(110), graphene), and there the median error is 31% (0.09 eV), or 26% in PBEsol.", "Against 26 measured adsorption energies of metal atoms, nearly all on metals, r²SCAN+rVV10's median error is 26% (0.53 eV; always guessing the measured median gives 15%), and it binds too strongly in 21. That misses our mark of 10%.", "A harder search from other starts, begun on another potential, was made for 19 random cases of this sort (4 slower ones, on the less symmetric faces above all, had not ended, and may do worse). It changed 1 of 18 barriers by over 0.03 eV (+0.12 eV), and 3 more had a value in only one of the searches. Rearranged structures are only met by chance, and it met one over 0.1 eV below the usual search's lowest in 4 of those cases. In one its lowest site was 0.1 eV (3%) lower.", "Thicker or wider slabs of this sort weren't tried with an adatom."], "meanings": "An adsorption energy is from the clean slab and the free atom, and is negative where the atom binds. A barrier for hopping is the highest saddle on the lowest route that was found from the adatom's lowest site to a copy of it, less that site's energy. A structure counts as rearranged, and not as a site, if an atom of the slab has left its place, or if the adatom lies over 2 Å below where it would touch the slab from above (by covalent radii).", "energies_eV": {"barrier for hopping, in the easiest direction": {"r²SCAN+rVV10": 0.529, "rev-vdW-DF2": 0.51, "PBEsol": 0.519, "HSE06": 0.59}, "adsorption energy": {"r²SCAN+rVV10": -0.977, "rev-vdW-DF2": -0.864, "PBEsol": -1.054, "HSE06+D3(BJ)": -0.883}}, "agreement_between_methods": ["The barrier for hopping spans 0.080 eV among these 4 methods, or 15% of their mean size.", "The adsorption energy spans 0.190 eV among these 4 methods, or 20% of their mean size.", "They agree on the sign of each energy that more than one of them gives."], "rates_per_second": {"about": "At 25, 100, 250 and 400 °C, for crossing one copy of that saddle from the site that its barrier counts from, by transition-state theory with no tunnelling or recrossing. Every method takes r²SCAN+rVV10's prefactors, which treat the adatom alone, on a held slab, as a quantum harmonic oscillator. The prefactors haven't been checked against measurements, and an error of 0.1 eV in a barrier changes a rate 49-fold at 25 °C and 5.6-fold at 400 °C.", "hopping, in the easiest direction": {"prefactor": "2.5e12, 2.5e12, 2.5e12, 2.5e12 (from vibrations of 2.2, 2.2 and 5.7 THz at the site, and 3.3 and 3.3 THz across the saddle)", "r²SCAN+rVV10": "2.9e3, 1.8e5, 2.0e7, 2.7e8", "rev-vdW-DF2": "6.0e3, 3.2e5, 3.0e7, 3.8e8", "PBEsol": "4.3e3, 2.5e5, 2.5e7, 3.2e8", "HSE06": "2.7e2, 2.7e4, 5.2e6, 9.5e7", "fastest_over_slowest": "23, 12, 5.9, 4"}}, "routes_in_r²SCAN+rVV10": {"barrier for hopping, in the easiest direction": "Routes of this height span the whole plane. On the corrected potential one of them has 1 move, of 3.0 Å, and advances by (-3.0, 0.0) Å."}, "sites_and_saddles_in_r²SCAN+rVV10": {"lowest site": {"nearest_neighbours_A": "1 O at 2.03, 4 Mg at 3.10", "height_over_the_clean_slab's_outermost_atom_A": 2.2, "most_displaced_atom_of_the_slab": "O, by 0.17 Å", "adatom's_Bader_charge_e": 0.01, "adatom's_Hirshfeld_moment_muB": 4.93, "cell's_moment_muB": 5.0, "highest_filled_and_lowest_empty_level_at_the_sampled_k_points_from_the_vacuum_eV": {"r²SCAN+rVV10": [-3.88, -2.17], "HSE06+D3(BJ)": [-4.0, -1.7]}, "atoms_around_the_adatom_A": "Mn 0.00 0.00 0.00; O 0.00 0.00 -2.03; Mg -1.53 -1.53 -2.22; Mg -1.53 1.53 -2.22; Mg 1.53 -1.53 -2.22; Mg 1.53 1.53 -2.22; O -2.97 0.00 -2.22; O 0.00 2.97 -2.22; O 0.00 -2.97 -2.22; O 2.97 0.00 -2.22"}, "saddle of the hop": {"energy_over_the_lowest_site_eV": 0.529, "nearest_neighbours_A": "2 O at 2.45, 2 Mg at 2.69", "height_over_the_clean_slab's_outermost_atom_A": 2.09, "most_displaced_atom_of_the_slab": "O, by 0.12 Å", "adatom's_Bader_charge_e": 0.01, "adatom's_Hirshfeld_moment_muB": 4.9, "cell's_moment_muB": 5.0, "highest_filled_and_lowest_empty_level_at_the_sampled_k_points_from_the_vacuum_eV": {"r²SCAN+rVV10": [-3.52, -1.83], "HSE06+D3(BJ)": [-3.7, -1.69]}, "adatom's_rough_share_of_the_motion_along_the_path": 0.92, "atoms_around_the_adatom_A": "Mn 0.00 0.00 0.00; O 0.00 -1.43 -1.98; O 0.00 1.43 -1.98; Mg 1.59 0.00 -2.17; Mg -1.60 0.00 -2.17; Mg 1.50 -2.97 -2.10; Mg 1.50 2.97 -2.10; Mg -1.50 -2.97 -2.10; Mg -1.50 2.97 -2.10; O 2.99 -1.49 -2.13; O 2.99 1.49 -2.13; O -2.99 -1.49 -2.13; O -2.99 1.49 -2.13"}}, "clean_surface": {"band_edges_on_a_Γ_centred_2x2_mesh_from_the_vacuum_eV": {"r²SCAN+rVV10": [-5.46, -1.36], "HSE06+D3(BJ)": [-6.11, -1.22]}, "the_same_at_the_k_points_of_the_adatom's_runs,_which_can_miss_the_edges": {"r²SCAN+rVV10": [-5.54, -1.15], "HSE06+D3(BJ)": [-6.19, -1.01]}}, "free_atom": {"moment_muB": {"r²SCAN+rVV10": 5.0, "rev-vdW-DF2": 5.0, "PBEsol": 5.0, "HSE06+D3(BJ)": 5.0}}, "run_times": ["r²SCAN+rVV10 relaxation of a clean slab (96 atoms): 101 s on 16 vCPUs (AMD EPYC).", "search for sites and paths on the learned potential PET-OMat-S v1.0.0 (97 atoms): 97 s on 8 vCPUs (AMD EPYC).", "r²SCAN+rVV10 single points that steer the search in the DFT code, 5 runs (97 atoms): 160 to 690 s each on 16 vCPUs (AMD EPYC, AMD EPYC 9755, Intel Xeon, Intel Xeon 6975P-C).", "search for sites and paths on the learned potential PET-OMat-S v1.0.0, corrected to the DFT points so far, 2 runs (97 atoms): 158 to 274 s each on 8 vCPUs (AMD EPYC).", "r²SCAN+rVV10 points that settle a minimum, and its search for lower states, in the DFT code (97 atoms): 404 s on 16 vCPUs (Intel Xeon).", "r²SCAN+rVV10 points that settle a saddle, and its search for lower states, in the DFT code (97 atoms): 842 s on 16 vCPUs (Intel Xeon).", "r²SCAN+rVV10 single point of a clean slab, with the search for lower states, in the DFT code (96 atoms): 78 s on 16 vCPUs (AMD EPYC).", "r²SCAN+rVV10 states of a free atom in the DFT code (1 atoms): 38 s on 8 vCPUs (AMD EPYC).", "r²SCAN+rVV10 single point of a clean slab, for its band edges, in the DFT code (96 atoms): 11 s on one H200.", "r²SCAN+rVV10 single points for the adatom's vibrations in the DFT code, 2 runs (97 atoms): 589 to 880 s each on 16 vCPUs (AMD EPYC 9755, Intel Xeon Platinum 8175M).", "rev-vdW-DF2 relaxation of a clean slab, 2 runs (96 atoms): 23 to 86 s each on 16 vCPUs (AMD EPYC).", "rev-vdW-DF2 single point of a clean slab, with the search for lower states, in the DFT code (96 atoms): 56 s on 16 vCPUs (AMD EPYC).", "rev-vdW-DF2 states of a free atom in the DFT code (1 atoms): 78 s on 8 vCPUs (Intel Xeon).", "rev-vdW-DF2 points that settle a minimum, and its search for lower states, in the DFT code (97 atoms): 149 s on 16 vCPUs (AMD EPYC).", "rev-vdW-DF2 points that settle a saddle, and its search for lower states, in the DFT code (97 atoms): 494 s on 16 vCPUs (Intel Xeon).", "PBEsol relaxation of a clean slab, 2 runs (96 atoms): 11 to 59 s each on 16 vCPUs (AMD EPYC).", "PBEsol single point of a clean slab, with the search for lower states, in the DFT code (96 atoms): 64 s on 16 vCPUs (AMD EPYC).", "PBEsol states of a free atom in the DFT code (1 atoms): 24 s on 8 vCPUs (Intel Xeon).", "PBEsol points that settle a minimum, and its search for lower states, in the DFT code (97 atoms): 268 s on 16 vCPUs (Intel Xeon).", "PBEsol points that settle a saddle, and its search for lower states, in the DFT code (97 atoms): 367 s on 16 vCPUs (Intel Xeon).", "HSE06+D3(BJ) single point of a clean slab, with the search for lower states, in the DFT code (96 atoms): 37 s on one H200.", "HSE06+D3(BJ) states of a free atom in the DFT code (1 atoms): 58 s on 8 vCPUs (Intel Xeon).", "HSE06+D3(BJ) single point of a clean slab, for its band edges, in the DFT code (96 atoms): 11 s on one H200.", "HSE06+D3(BJ) single points, with the search for lower states, in the DFT code (97 atoms): 107 s on one H100."]}